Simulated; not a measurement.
{"formula": "CoBe5", "space_group": "F-43m", "property": "electric field gradients and quadrupole couplings", "method": {"name": "r²SCAN", "program": "dft", "known_error": "In our tests on 74 crystals, none a known magnet or with a U, 83 quadrupole couplings lay typically 10% from the measured ones, but small ones can be far off, and in four salts with nearly degenerate d orbitals Fe's Mössbauer splittings were mostly 1.6 to 3 times too large."}, "notes": ["The gradients are for atoms at rest. Vzz is the tensor's principal value of largest size. A coupling is the size of eQVzz/h, for the isotope's tabulated quadrupole moment Q (Stone, IAEA, INDC(NDS)-0833, 2021). A site's number counts its element's sites in the structure's order.", "The gradients are those of the magnetic state, whose order, uneven filling of the orbitals or slight distortion can give a site a gradient or an asymmetry that the structure's symmetry forbids. Where it makes a site's atoms differ, the largest is given. An NQR line leaves out the hyperfine field of that order, which would split it.", "The remaining notes are on the crystal's structure and ground state.", "r²SCAN puts the magnetic metals Cr, Fe and Co too low in energy beside many of their compounds, so one that has been made can seem unstable, most of all where that element is among its competing phases."], "caution": "The crystal's structure or ground state is in some doubt; see the notes after the results.", "structure": {"cell": {"a": 5.763}, "sites": [["Co", "4a", 0, 0, 0], ["Be", "4c", 0.25, 0.25, 0.25], ["Be", "16e", 0.6257, 0.6257, 0.6257]], "relaxed_in": "r²SCAN", "starting_structure": "a calculated one from the Materials Project"}, "values": {"sites": {"Co": {"Vzz_1e21_V_per_m2": 0.0}, "Be1": {"Vzz_1e21_V_per_m2": 0.0}, "Be2": {"Vzz_1e21_V_per_m2": -0.22, "asymmetry": 0.0, "Vzz_axis": "along ⟨111⟩", "isotope": "9Be", "quadrupole_coupling_size_MHz": 0.276, "highest_NQR_line_MHz": 0.138}}}, "ground_state": {"method": "r²SCAN", "program": "dft", "energy_above_hull_meV_per_atom": 10, "magnetic_order": "ferromagnetic", "kind_of_order_is_decided_in_this_method": false}, "notes_on_the_results": {"notes": ["The remaining notes are on the crystal's structure and ground state.", "The magnetic order is undecided, since the lowest states are too close to rank with confidence. DFT often gives a metal weak moments that the real one lacks, so this one's may not be real."]}, "run_times": {"this_property": ["r²SCAN single point with electric field gradients, 2 runs (6 atoms, spin-polarised): 24 s (16×16×16 k-mesh) and 36 s (20×20×20 k-mesh) on 4 vCPUs (AMD EPYC)."]}}